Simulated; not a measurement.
{"formula": "NiPd6Au2", "space_group": "Fmmm", "property": "plasma frequency and Fermi velocity", "method": {"name": "r²SCAN", "program": "The DFT code and BoltzTraP2 26.3.1", "known_error": "In our tests on 28 metals, its plasma frequencies missed the measured ones by 13% in the median and were mostly too high, most of all in the magnets Fe and FeSn, at 1.7 and 2.6 times the measured."}, "notes": ["BoltzTraP2 interpolated the bands from 6562 irreducible k-points. The sums over the Fermi surface are at 300 K, without spin–orbit coupling. The plasma frequency is Drude's, unscreened. All electrons are taken to have one mean free path λ, which isn't calculated. Correlations that make electrons heavier are left out.", "These are the figures of the magnetic order that is given, and can change much with that order.", "The remaining notes are on the crystal's structure and ground state.", "r²SCAN can give a metal moments that are too large, or that the real one lacks, and can choose the wrong order."], "caution": "The crystal's structure or ground state is in some doubt; see the notes after the results.", "values": {"plasma_frequency_eV": 5.45, "rms_fermi_velocity_1e5_m_per_s": 4.64, "resistivity_times_mean_free_path_1e-16_ohm_m2": 9.68, "lowest_plasma_frequency_eV": 5.19, "highest_plasma_frequency_eV": 5.59, "resistivity_times_mean_free_path_along_best_axis_1e-16_ohm_m2": 8.92, "resistivity_times_mean_free_path_along_worst_axis_1e-16_ohm_m2": 11.4, "spin_polarisation_of_current_percent": 28}, "structure": {"cell": {"a": 3.92, "b": 11.791, "c": 11.802}, "sites": [["Ni", "4a", 0, 0, 0], ["Pd", "8i", 0, 0, 0.3343], ["Pd", "16m", 0, 0.164, 0.167], ["Au", "8h", 0, 0.3376, 0]], "relaxed_in": "r²SCAN", "starting_structure": "a calculated one from the Alexandria database"}, "ground_state": {"method": "r²SCAN", "program": "dft", "energy_above_hull_meV_per_atom": 33, "magnetic_order": "ferromagnetic", "kind_of_order_is_decided_in_this_method": false}, "notes_on_the_results": {"notes": ["The plasma frequency is 5.59 eV along a, 5.54 along b and 5.19 along c, with a root mean square of 5.45.", "The resistivity times λ is 8.92 × 10⁻¹⁶ Ω m² along a, 9.10 along b and 11.4 along c, with a harmonic mean of 9.68.", "The mean plasma frequency is 4.36 eV for the majority spin and 3.26 eV for the minority spin, which add in squares. In these sums the two spins have 0.23 and 0.56 states per eV and atom, with root-mean-square velocities of 6.87 and 3.30 × 10⁵ m/s. With one relaxation time, the current's spin polarisation is 28%, in favour of the majority spin.", "The remaining notes are on the crystal's structure and ground state.", "A distortion to a lower symmetry strains the crystal by up to 0.3% and shifts atoms by up to 0.01 Å, which is averaged out in the structure that is given."]}, "run_times": {"this_property": ["r²SCAN single point with band energies, 26 runs (9 atoms, 726 k-points, spin-polarised): from 75 s (bands at 302 k-points) to 4.7 min (bands at 469 k-points) on 16 vCPUs (Intel Xeon), summing to 66 min.", "BoltzTraP2, band interpolation and Boltzmann transport, 3 runs (9 atoms, 18 bands): from 21 s (302 irreducible k-points) to 56 s (2,393 irreducible k-points) on 4 vCPUs (AMD EPYC), summing to 1.8 min.", "BoltzTraP2, band interpolation and Boltzmann transport (9 atoms, 18 bands, 6,562 irreducible k-points): 2.0 min on 32 vCPUs (AMD EPYC).", "Together these used 19 vCPU-hours."]}}